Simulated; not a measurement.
{"formula": "Sr2(NO3)(OH)3", "space_group": "P-62m", "property": "point defect", "of": {"defect": "S on O's site", "site": ["O", "3f", 0.8102, 0, 0]}, "method": {"name": "DD-RSH-CAM supercell at one k-point, with the atoms held where r²SCAN left them after a search in PBEsol, and corrected for its size", "program": "VASP 6.6.1, with our DFT code for the band gap and the permittivities, and pydefect 0.10.1 for the correction"}, "notes": ["An electron that might trap itself beside it wasn't sought. Only the nearest neighbours are listed, so longer bonds may be left out.", "In our tests on nine oxides of Zn, Cd or main-group metals, DD-RSH-CAM's gap was always wider than the measured one, by 0.7 eV on average. So this gap may be too wide, and levels may lie nearer one edge or both than is given.", "The remaining notes are on the crystal's structure and ground state.", "The gap in r²SCAN is typically 20 to 30% too narrow, by our tests."], "caution": "Some of these results are doubtful; see the notes after them.", "structure": {"cell": {"a": 6.596, "c": 3.555}, "sites": [["Sr", "2c", "1/3", "2/3", 0], ["N", "1a", 0, 0, 0], ["H", "3g", 0.3082, 0, 0.5], ["O", "3f", 0.8102, 0, 0], ["O", "3g", 0.4543, 0, 0.5]], "relaxed_in": "r²SCAN", "starting_structure": "a measured one from the Crystallography Open Database"}, "values": {"host_band_gap_eV": 7.53, "stable_charges": null, "transition_levels": [{"charges": "+2/0", "above_valence_band_eV": 3.33, "below_conduction_band_eV": 4.2}, {"charges": "0/-1", "above_valence_band_eV": null, "below_conduction_band_eV": null}, {"charges": "-1/-2", "above_valence_band_eV": null, "below_conduction_band_eV": null}]}, "ground_state": {"method": "r²SCAN", "program": "our DFT code", "energy_above_hull_meV_per_atom": 0, "magnetic_order": "none"}, "notes_on_the_results": {"notes": ["Charges from +2 to −2 were calculated, in a supercell of 72 atoms whose images lie 9.7 Å apart. There, at one mean-value k-point, away from Γ, VASP relaxed 19 defect structures with PBEsol, and then, with r²SCAN, the best at each charge that the defect held. A relaxation stops, often at its first step in the second functional, once it is predicted to gain under 4 meV more in the first or 8 meV in the second, and that gain is counted. One that runs out of steps may have up to 50 meV left. The size correction (after Kumagai and Oba) uses a static permittivity of 7.8 to 8.8 by axis. Of two sites it is on the one that is lowest at a charge of 0, by 0.72 eV in PBEsol. Its other charges were started only there, and on another site its levels may differ.", "VASP then ran DD-RSH-CAM on five of the defect's structures and on the perfect cell, with the atoms held. Those are the states that were stable in r²SCAN or might become so, and the hybrid hasn't tested any other charge. The valence-band top is the perfect cell's highest level, moved by r²SCAN's step from its k-point to the true top, and the gap of 7.5 eV is DD-RSH-CAM's by our DFT code. DD-RSH-CAM's share of exact exchange falls from 100% at short range to 37% at long range, which is the inverse of the crystal's electronic permittivity, and is half way between at 0.3 Å.", "The study in r²SCAN has these doubts. At a charge of −1, but for the move of the conduction-band bottom to HSE06's, electrons are bound hardly more deeply than in the perfect crystal, if at all, and may lie on the host. So that charge isn't counted. Whether a charge more negative than 0 is stable isn't known, since that turns on an energy that this method can't give. The hybrid ran only on its structures, so a level beside a charge of −1 isn't settled here either.", "As the Fermi level rises through the gap, the defect's charge seems to go from +2 to 0, then −1, then −2. (+2/0) lies 3.33 eV above the valence-band top and 4.20 eV below the conduction-band bottom. It takes more than one electron at once (negative U), and there the charge +1 lies 0.83 eV higher. (0/−1) isn't settled, and came out 5.48 eV above the valence-band top and 2.05 eV below the conduction-band bottom. (−1/−2) isn't settled, and came out 7.45 eV above the valence-band top and 0.08 eV below the conduction-band bottom.", "Counting from the valence-band top, the study from r²SCAN's energies, in HSE06's gap of 4.7 eV, has (+2/0) at 1.54 eV; (0/−1) at 3.93 eV. That puts (+2/0) 3.20 eV and (0/−1) 0.82 eV below HSE06's conduction-band bottom. Not all of that study's levels are settled.", "At a charge of 0, it has 1 N at 1.66 Å, where O had 1 N at 1.25 Å, and lies 0.7 Å off the site. At a charge of −1, with one unpaired electron and 57% of the atoms' spin on one N, it has 1 N at 1.70 Å, where O had 1 N at 1.25 Å, and lies 0.8 Å off the site. At a charge of −2, it has 1 N at 1.78 Å and 2 H at 2.12 Å, where O had 1 N at 1.25 Å, and lies 0.6 Å off the site. At a charge of +2, it has 1 O at 1.65 Å and 1 N at 1.78 Å, where O had 1 N at 1.25 Å, and lies 0.9 Å off the site, and one O atom has moved 0.9 Å towards the defect's site.", "At a charge of −2, DD-RSH-CAM leaves a force of 1.7 eV/Å, net of any in the perfect cell, on an atom, so that state might gain up to some tenths of an eV by relaxing.", "That near the conduction-band bottom, and at so high a charge, (−1/−2) may not lie in the gap at all, given the error of the correction for the cell's size."], "on_the_method": {"known_error": "This sort of defect wasn't checked systematically, but donors' levels deeper than 0.1 eV were 0.4 eV from measured ones on average, and anion vacancies' 0.2 eV."}}, "run_times": {"this_property": ["Our DFT code, r²SCAN DFPT permittivity and Born charges with their ground state (12 atoms, 112 k-points, further k-points of its own for the field's response): 10 s on 16 vCPUs (AMD EPYC).", "Our DFT code, RPA@r²SCAN dielectric matrix at one q-point with its ground state (12 atoms, 12 k-points, 1,203 empty bands, 150 eV screening cutoff): 18 s on 16 vCPUs (AMD EPYC).", "Our DFT code, DD-RSH-CAM single point (12 atoms, 54 k-points): 16 s on 16 vCPUs (Intel Xeon).", "Our DFT code, DD-RSH-CAM's screened stand-in single point with band energies (12 atoms, 54 k-points, bands at 2 k-points): 25 s on 16 vCPUs (Intel Xeon).", "Our DFT code, r²SCAN single point (12 atoms, 112 k-points): 6 s on 4 vCPUs (AMD EPYC).", "Our DFT code, HSE06 single point with band energies (12 atoms, 54 k-points, bands at 2 k-points): 23 s on 16 vCPUs (AMD EPYC).", "Our DFT code, r²SCAN single point with band energies (12 atoms, 200 k-points, bands at 4 k-points): 7 s on 4 vCPUs (AMD EPYC).", "Our DFT code, r²SCAN DFPT Γ-point phonons, permittivity and Born charges with their ground state (12 atoms, 112 k-points, further k-points of its own for the field's response): 17 s on 16 vCPUs (AMD EPYC).", "pydefect, finite-size charge corrections, 25 runs: 2 to 4 s each on 4 vCPUs, summing to 57 s.", "Its runs, timed or not, include those on the perfect crystal, and the semilocal search for the defect's structures."]}}